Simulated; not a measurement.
{"formula": "Sc4PdCuGa2", "space_group": "R-3m", "property": "relaxed structure and formation energy", "method": {"name": "r²SCAN", "program": "dft", "known_error": "On alloys and other crystals with few anions or none in our tests, it missed measured formation enthalpies by 0.05 eV per atom and volumes by 1.5% on average. Its competing phases and elements may have used one too. Put on one zero, their energies agreed within 0.13 meV per atom in nine of ten, but about one magnetic run in fifty ended in another state."}, "notes": ["A learned potential took the relaxation's first steps, and DFT finished it. No distortion of lower symmetry was looked for, except any that an order of spins or orbitals brings, so the crystal may be unstable against one.", "The hull is built from a list of measured and predicted phases of these elements, in the same method. Most of those were relaxed by a learned potential and then loosely by DFT, which in a few left the potential's cell as it was.", "In our tests the cohesive energies of 22 transition metals missed by 0.4 eV per atom on average, and a compound carries its elements' errors in proportion.", "The states at the Fermi level are averaged over about 0.1 eV.", "A label such as Sc1 counts that element's sites, in the structure's order.", "The formation energy is relative to hcp Sc (ferromagnetic in r²SCAN, unlike the real metal; the moments lower that metal by about 40 meV per Sc atom), fcc Pd (ferromagnetic in r²SCAN, unlike the real metal; the moments lower that metal by about 10 meV per Pd atom), fcc Cu and α-Ga.", "Our list of phases has no other structure of this formula, so none was compared."], "values": {"formation_energy_eV_per_atom": -0.64, "energy_above_hull_meV_per_atom": 18, "cohesive_energy_eV_per_atom": 4.36, "band_gap_eV": 0.0, "states_at_fermi_level_per_eV_per_atom": 0.49, "unenhanced_sommerfeld_coefficient_mJ_per_K2_per_mol_of_atoms": 1.15, "density_g_per_cm3": 5.6, "volume_Å3_per_atom": 18.15, "magnetic_order": "none", "dimensions_of_bonding": 3, "is_polar": false, "nearest_neighbours_Å": {"Sc–Ga": 2.83, "Sc–Cu": 2.85, "Sc–Pd": 2.87}, "neighbours": {"Sc1": "4 Ga (1 at 2.83 and 3 at 2.86 Å), 3 Cu at 2.86 Å, 1 Pd at 2.88 Å and 6 Sc (3 at 3.29 and 3 at 3.31 Å)", "Sc2": "1 Cu at 2.85 Å, 4 Ga (3 at 2.87 and 1 at 2.91 Å), 3 Pd at 2.87 Å and 6 Sc (3 at 3.31 and 3 at 3.33 Å)", "Pd": "8 Sc (6 at 2.87 and 2 at 2.88 Å) and 6 Ga at 3.32 Å", "Cu": "8 Sc (2 at 2.85 and 6 at 2.86 Å) and 6 Ga at 3.30 Å", "Ga": "8 Sc at 2.83 to 2.91 Å, 3 Cu at 3.30 Å and 3 Pd at 3.32 Å"}, "lowest_mixture_of_other_formulas": [{"formula": "Sc3Ga2", "space_group": "I4/mcm", "share_of_atoms": 0.417, "formation_energy_eV_per_atom": -0.643, "structure_is_from": "the Materials Project"}, {"formula": "Sc4Pd3Cu", "space_group": "P4/mmm", "share_of_atoms": 0.333, "formation_energy_eV_per_atom": -0.749, "structure_is_from": "Alexandria"}, {"formula": "ScCuGa", "space_group": "Imm2", "share_of_atoms": 0.25, "formation_energy_eV_per_atom": -0.561, "structure_is_from": "Alexandria"}], "energy_above_that_mixture_meV_per_atom": 18}, "structure": {"cell": {"a": 4.682, "c": 22.94}, "sites": [["Sc", "6c", 0, 0, 0.1257], ["Sc", "6c", 0, 0, 0.3757], ["Pd", "3a", 0, 0, 0], ["Cu", "3b", 0, 0, 0.5], ["Ga", "6c", 0, 0, 0.249]], "relaxed_in": "r²SCAN", "before_relaxation": {"source": "a calculated one from the Alexandria database", "space_group": "R-3m", "cell": {"a": 4.709, "c": 23.099}, "sites": [["Sc", "6c", 0, 0, 0.1259], ["Sc", "6c", 0, 0, 0.3757], ["Pd", "3a", 0, 0, 0], ["Cu", "3b", 0, 0, 0.5], ["Ga", "6c", 0, 0, 0.249]]}}, "notes_on_the_results": {"notes": ["No lower state came from starting with parallel or opposed spins."]}, "run_times": {"relaxation_and_ground_state": ["The learned potential PET-MAD, first guess at the structure, which DFT may not use (8 atoms): 16 s on 4 vCPUs (Intel Xeon).", "r²SCAN single point, 11 runs: from 10 s (8 atoms, 64 k-points, spin-polarised) to 30 s (16 atoms, 128 k-points, spin-polarised, light settings) on 4 vCPUs (AMD EPYC), summing to 3.4 min.", "r²SCAN relaxation (8 atoms, 256 k-points, 4 steps): 16 s on 4 vCPUs (AMD EPYC).", "r²SCAN single point with band energies (8 atoms, 338 k-points, bands at 154 k-points): 21 s on 4 vCPUs (AMD EPYC).", "Together these used 17 vCPU-minutes."]}}